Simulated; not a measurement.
{"subject": "A step of wet etching: the Si–O bond of SiF₃–OSi(OH)₃, attacked in water by H₃O⁺ (hydrolysis), with 2 further water molecules", "context": "The cluster is a free molecule that stands for one site of SiO₂, with no lattice to hold it. The etchant is met in acid baths. Clusters and etchants are crossed systematically, so this needn't be a workable etch, and one step's rate isn't a film's etch rate.", "cluster_smiles": "O[Si](O)(O)[O:2][Si:1](F)(F)F", "etchant_smiles": "[OH3+:3]", "numbered_atoms": "1 is the centre, 2 leaves it, and 3 or an atom like it attacks. Protons on N, O, S and halogens are free to move, so the names are of the starting forms.", "total_charge": 1, "method": {"search": "A learned potential (OrbMol-v2), with a correction for the solvent that we fitted to DFT, searched at random for the complexes, intermediates and saddles, with protons passing directly or by way of the other molecules. It kept only paths on which the named etchant breaks the named bond, though a water may bind the centre too, and which leave the cluster's other bonds whole. So an attack by another of the molecules, on another bond or on a capping group may be faster. Most of that search ran on a quicker network that we taught to copy the potential, which then refined the lowest. All structures are closed shells, so no path by way of radicals, or of the solid's own electrons and holes, was searched.", "structures_and_vibrations": "B3LYP-D4 in PySCF, in a C-PCM continuum of water with SMD's radii (but at least 2 Å for metals), then converged the lowest candidates, followed each saddle downhill to both its ends by relaxations in short steps, and gave the vibrations, by differences of its forces. Its basis is def2-SVP on H to F, and def2-TZVP on heavier atoms without the main groups' f functions, with diffuse functions on N, chalcogens and halogens. Every structure, vibration and energy here is from DFT or beyond. ", "energies": "Final energies are single points by PySCF, in the def2-TZVPD basis with density fitting, in SMD's continuum of water at 25 °C, with SMD18's radii for Br and I and at least 2 Å for each metal. Elements past Kr have def2's scalar-relativistic core potentials, and there is no other relativity, no spin–orbit coupling and no counterpoise correction. The second continuum is C-PCM, with 1.2 times the van der Waals radii (1.32 Å for H, and at least 2.4 Å for metals) and no surface tensions. The values in a vacuum are on the same structures. There most ions with two or more negative charges don't bind their last electrons, which only the basis holds in. CCSD(T) is a composite estimate of its basis limit in a vacuum, with ωB97M-V's solvation energy added: Hartree–Fock in quadruple zeta, MP2's correlation extrapolated from triple and quadruple zeta (both by PySCF), and Psi4's DLPNO-CCSD(T) less its local MP2 in triple zeta, with its normal cut-offs, but for a tight one on pairs and looser ones on triples. The bases are jun-cc-pV(n+d)Z for H, B to F and Al to Cl, cc-pwCVnZ for the d block, and aug-cc-pwCVnZ less its highest diffuse shell for the heavier p block, with core potentials from Cu on. The d block's outer cores and the heavier p block's d shells are correlated, and other cores are frozen. On 14 small reactions of ours, the local approximation was 0.014 eV (0.6% of their mean size) from canonical CCSD(T) on average, and at most 0.04 eV (3%), and bound every complex a little too weakly.", "charges_and_bond_orders": "Charges, Wiberg's bond orders (both in intrinsic atomic orbitals) and frontier levels are ωB97M-V's in SMD. Atoms are numbered by their lines in that point's own structure, and angles are in degrees.", "free_energies": "A free energy adds to each method's energy the zero-point and thermal terms of a rigid rotor and harmonic oscillator, with Grimme's free-rotor entropy for soft modes, at 1 mol/L. Each state is the lowest arrangement that was found for it, with no symmetry number or entropy of conformers, so values are for one bond. Changes of conformer and of hydrogen bonds, the moves of protons away from an intermediate's centre or within the reactants' and products' complexes, and a metal's uptake of water are all taken to be fast.", "barriers_and_rates": "The barrier is the largest rise in free energy along the path, from the separate reactants, their complex, or any intermediate that is reached before that rise's top. B3LYP-D4, with estimated thermal terms, judges which minima off the path are so reached. But where such a minimum seemed deep enough to raise the barrier, and its way in lay within about 30 kJ/mol of that top, ωB97M-V at 25 °C settles it for all methods. Every method's barrier is along the path that is lowest by ωB97M-V, which needn't be its own lowest. Rates are Eyring's, with no tunnelling or recrossing. The continuum is that of pure water at 25 °C at every temperature, which is a rough stand-in for a hot or concentrated bath, and its own entropy is counted in the energy. Bringing molecules together costs a gas's entropy here, so a barrier from the separate reactants probably grows too fast with temperature, by roughly 15 kJ/mol in 100 K, and these rates give no reliable activation energy."}, "known_errors": "These calculations missed their check against measurements, in every method. On 31 measured rates of molecules in water, ωB97M-V's barriers are 13 kJ/mol (17%) off on average, which is over a hundredfold in rate. It orders 49 of 53 clearly different pairs of molecules' rates rightly, but its differences are about as far off as the measured ones are large. Against 19 etch rates of Si, Ge and their compounds, each taken as one site's barrier, it's 27 kJ/mol (30%) off, and orders only 16 of 21 clear pairs rightly, so it doesn't predict selectivities. Its 22 activation energies are 30 kJ/mol (51%) too low on average. No molecule tested an oxidation, fluoride's attack on Si, or any bond of Si or Ge but Si–O, and nothing tested HfO₂, ZrO₂, a low-k film or any III–V compound but AlN. For Si–O bonds, ωB97M-V's barriers are 13 kJ/mol (19%) too high on average for four methylsiloxanes with H₃O⁺ and OH⁻, but 30 (30%) too low against six etch rates of silica. H₃O⁺ has to stay beside the bond, and one of its own few waters attacks, so its barrier is probably higher than in a bath. Water's own path also runs in such a bath, so a barrier above water's doesn't mean that this etchant slows the step. In our own tests, three new searches in place of the one, with an earlier and less thorough way of following them up, moved 102 barriers by 4 kJ/mol (6%) on average, 13 of them by over 10, and by at most 26. Converging and vibrating the structures again in a triple-zeta basis on every atom moved 21 smaller cases' barriers by 1.2 kJ/mol (1.4%) on average, and by at most 4. The forces leave out the grid's response. Adding it, on a finer grid, moved 34 structures' free energies by 0.3 kJ/mol on average (0.4% of a typical barrier), and by at most 3.", "separate_reactants": {"about": "The zero of every level is the cluster alone at 1 mol/L, and the etchant together with its waters at 1 mol/L, each in the continuum.", "cluster": {"centre": "Si6", "centre's_charge": 2.16, "centre's_neighbours": [{"atoms": "Si6–O5", "group": "O(Si), which leaves", "length_ang": 1.58, "bond_order": 0.79, "charge": -1.03, "hydrogen_bonds_accepted": 0}, {"atoms": "Si6–F7", "group": "F", "length_ang": 1.584, "bond_order": 0.66, "charge": -0.57, "hydrogen_bonds_accepted": 0, "angle_from_the_leaving_atom": 112}, {"atoms": "Si6–F8", "group": "F", "length_ang": 1.582, "bond_order": 0.67, "charge": -0.57, "hydrogen_bonds_accepted": 0, "angle_from_the_leaving_atom": 111}, {"atoms": "Si6–F9", "group": "F", "length_ang": 1.584, "bond_order": 0.66, "charge": -0.57, "hydrogen_bonds_accepted": 0, "angle_from_the_leaving_atom": 112}], "highest_filled_eV": -11.769, "lowest_empty_eV": 0.443, "imaginary_modes_counted_as_real_per_cm": ["36i"]}, "etchant_with_its_waters": {"molecules": "H₃O⁺ + 2 H₂O", "highest_filled_eV": -12.399}}, "mechanism": "associative: the centre takes a new group, and the bond breaks afterwards", "lowest_path_found": [{"point": "the reactants' complex", "molecules": "Si₂H₃O₄F₃ + H₃O⁺ + 2 H₂O", "energy_without_thermal_terms_by_ωB97M-V_kJ_per_mol": -33.7, "centre": "Si6", "centre's_charge": 2.15, "centre's_neighbours": [{"atoms": "Si6–O5", "group": "O(Si), which leaves", "length_ang": 1.575, "bond_order": 0.79, "charge": -1.02, "hydrogen_bonds_accepted": 0}, {"atoms": "Si6–F7", "group": "F", "length_ang": 1.582, "bond_order": 0.66, "charge": -0.56, "hydrogen_bonds_accepted": 0, "angle_from_the_leaving_atom": 112}, {"atoms": "Si6–F8", "group": "F", "length_ang": 1.583, "bond_order": 0.66, "charge": -0.56, "hydrogen_bonds_accepted": 0, "angle_from_the_leaving_atom": 113}, {"atoms": "Si6–F9", "group": "F", "length_ang": 1.586, "bond_order": 0.66, "charge": -0.57, "hydrogen_bonds_accepted": 0, "angle_from_the_leaving_atom": 111}]}, {"point": "saddle 1", "what": "Between the two ends of its descents, Si6–O12 forms.", "unstable_mode_per_cm": "168i", "that_mode_mostly_changes": ["Si6–O12"], "free_energy_at_25_C_kJ_per_mol": {"ωB97M-V": 46.3, "PBE0-D3(BJ)": 48.0, "r²SCAN-D4": 46.0, "LC-ωPBE-D3(BJ)": 49.8, "ωB97M-V in C-PCM": 53.5}, "energy_without_thermal_terms_by_ωB97M-V_kJ_per_mol": -25.2, "centre": "Si6", "centre's_charge": 2.08, "centre's_neighbours": [{"atoms": "Si6–O5", "group": "O(Si), which leaves", "length_ang": 1.607, "bond_order": 0.73, "charge": -1.02, "hydrogen_bonds_accepted": 0}, {"atoms": "Si6–F7", "group": "F", "length_ang": 1.6, "bond_order": 0.64, "charge": -0.57, "hydrogen_bonds_accepted": 0, "angle_from_the_leaving_atom": 119}, {"atoms": "Si6–F8", "group": "F", "length_ang": 1.625, "bond_order": 0.6, "charge": -0.6, "hydrogen_bonds_accepted": 0, "angle_from_the_leaving_atom": 100}, {"atoms": "Si6–F9", "group": "F", "length_ang": 1.599, "bond_order": 0.64, "charge": -0.57, "hydrogen_bonds_accepted": 0, "angle_from_the_leaving_atom": 118}, {"atoms": "Si6–O12", "group": "OH₂", "length_ang": 2.206, "bond_order": 0.25, "charge": -0.71, "hydrogen_bonds_accepted": 1, "angle_from_the_leaving_atom": 84}]}, {"point": "intermediate 1", "what": "an adduct", "molecules": "Si₂H₅O₅F₃ + H₃O⁺ + H₂O", "free_energy_at_25_C_kJ_per_mol": {"ωB97M-V": 39.5, "PBE0-D3(BJ)": 40.9, "r²SCAN-D4": 38.8, "LC-ωPBE-D3(BJ)": 40.2, "ωB97M-V in C-PCM": 49.1}, "energy_without_thermal_terms_by_ωB97M-V_kJ_per_mol": -29.2, "centre": "Si6", "centre's_charge": 2.06, "centre's_neighbours": [{"atoms": "Si6–O5", "group": "O(Si), which leaves", "length_ang": 1.633, "bond_order": 0.69, "charge": -1.03, "hydrogen_bonds_accepted": 0}, {"atoms": "Si6–F7", "group": "F", "length_ang": 1.617, "bond_order": 0.62, "charge": -0.59, "hydrogen_bonds_accepted": 0, "angle_from_the_leaving_atom": 119}, {"atoms": "Si6–F8", "group": "F", "length_ang": 1.661, "bond_order": 0.56, "charge": -0.62, "hydrogen_bonds_accepted": 0, "angle_from_the_leaving_atom": 96}, {"atoms": "Si6–F9", "group": "F", "length_ang": 1.616, "bond_order": 0.62, "charge": -0.59, "hydrogen_bonds_accepted": 0, "angle_from_the_leaving_atom": 123}, {"atoms": "Si6–O12", "group": "OH₂", "length_ang": 1.905, "bond_order": 0.39, "charge": -0.69, "hydrogen_bonds_accepted": 0, "angle_from_the_leaving_atom": 86}]}, {"point": "saddle 2", "what": "Between the two ends of its descents, Si6–O12 forms.", "unstable_mode_per_cm": "46i", "that_mode_mostly_changes": ["Si6–O12"], "free_energy_at_25_C_kJ_per_mol": {"ωB97M-V": 67.2, "PBE0-D3(BJ)": 74.7, "r²SCAN-D4": 68.5, "LC-ωPBE-D3(BJ)": 70.7, "ωB97M-V in C-PCM": 76.2}, "energy_without_thermal_terms_by_ωB97M-V_kJ_per_mol": -5.1, "centre": "Si6", "centre's_charge": 2.03, "centre's_neighbours": [{"atoms": "Si6–O5", "group": "O(Si), which leaves", "length_ang": 1.653, "bond_order": 0.66, "charge": -1.03, "hydrogen_bonds_accepted": 0}, {"atoms": "Si6–F7", "group": "F", "length_ang": 1.621, "bond_order": 0.6, "charge": -0.6, "hydrogen_bonds_accepted": 0, "angle_from_the_leaving_atom": 106}, {"atoms": "Si6–F8", "group": "F", "length_ang": 1.632, "bond_order": 0.6, "charge": -0.6, "hydrogen_bonds_accepted": 0, "angle_from_the_leaving_atom": 150}, {"atoms": "Si6–F9", "group": "F", "length_ang": 1.647, "bond_order": 0.58, "charge": -0.61, "hydrogen_bonds_accepted": 0, "angle_from_the_leaving_atom": 95}, {"atoms": "Si6–O11", "group": "OH₂", "length_ang": 1.903, "bond_order": 0.39, "charge": -0.67, "hydrogen_bonds_accepted": 0, "angle_from_the_leaving_atom": 84}, {"atoms": "Si6–O12", "group": "OH₂", "length_ang": 2.647, "bond_order": 0.1, "charge": -0.67, "hydrogen_bonds_accepted": 1, "angle_from_the_leaving_atom": 78}]}, {"point": "intermediate 2", "what": "an adduct", "molecules": "Si₂H₇O₆F₃ + H₃O⁺", "free_energy_at_25_C_kJ_per_mol": {"ωB97M-V": 58.6, "PBE0-D3(BJ)": 67.9, "r²SCAN-D4": 61.2, "LC-ωPBE-D3(BJ)": 60.9, "ωB97M-V in C-PCM": 67.3}, "energy_without_thermal_terms_by_ωB97M-V_kJ_per_mol": -20.6, "centre": "Si6", "centre's_charge": 1.98, "centre's_neighbours": [{"atoms": "Si6–O5", "group": "O(Si), which leaves", "length_ang": 1.692, "bond_order": 0.6, "charge": -1.04, "hydrogen_bonds_accepted": 0}, {"atoms": "Si6–F7", "group": "F", "length_ang": 1.657, "bond_order": 0.56, "charge": -0.62, "hydrogen_bonds_accepted": 0, "angle_from_the_leaving_atom": 94}, {"atoms": "Si6–F8", "group": "F", "length_ang": 1.701, "bond_order": 0.5, "charge": -0.58, "hydrogen_bonds_accepted": 1, "angle_from_the_leaving_atom": 95}, {"atoms": "Si6–F9", "group": "F", "length_ang": 1.662, "bond_order": 0.55, "charge": -0.62, "hydrogen_bonds_accepted": 0, "angle_from_the_leaving_atom": 169}, {"atoms": "Si6–O11", "group": "OH₂", "length_ang": 1.91, "bond_order": 0.38, "charge": -0.66, "hydrogen_bonds_accepted": 0, "angle_from_the_leaving_atom": 86}, {"atoms": "Si6–O12", "group": "OH₂", "length_ang": 1.91, "bond_order": 0.39, "charge": -0.68, "hydrogen_bonds_accepted": 0, "angle_from_the_leaving_atom": 88}]}, {"point": "saddle 3", "what": "Between the two ends of its descents, H17 moves from O10 to O5.", "unstable_mode_per_cm": "434i", "that_mode_mostly_changes": ["O10–H17", "O5–H17"], "free_energy_at_25_C_kJ_per_mol": {"ωB97M-V": 54.2, "PBE0-D3(BJ)": 63.2, "r²SCAN-D4": 52.3, "LC-ωPBE-D3(BJ)": 54.3, "ωB97M-V in C-PCM": 60.7}, "energy_without_thermal_terms_by_ωB97M-V_kJ_per_mol": -11.7, "note": "By ωB97M-V, with the thermal terms, it lies under a neighbouring minimum, and so is no barrier from that side.", "centre": "Si6", "centre's_charge": 1.99, "centre's_neighbours": [{"atoms": "Si6–O5", "group": "OH(Si), which leaves", "length_ang": 1.807, "bond_order": 0.47, "charge": -0.91, "hydrogen_bonds_accepted": 0}, {"atoms": "Si6–F7", "group": "F", "length_ang": 1.669, "bond_order": 0.53, "charge": -0.62, "hydrogen_bonds_accepted": 0, "angle_from_the_leaving_atom": 88}, {"atoms": "Si6–F8", "group": "F", "length_ang": 1.656, "bond_order": 0.56, "charge": -0.62, "hydrogen_bonds_accepted": 0, "angle_from_the_leaving_atom": 177}, {"atoms": "Si6–F9", "group": "F", "length_ang": 1.651, "bond_order": 0.55, "charge": -0.62, "hydrogen_bonds_accepted": 0, "angle_from_the_leaving_atom": 88}, {"atoms": "Si6–O11", "group": "OH₂", "length_ang": 1.871, "bond_order": 0.41, "charge": -0.66, "hydrogen_bonds_accepted": 0, "angle_from_the_leaving_atom": 90}, {"atoms": "Si6–O12", "group": "OH₂", "length_ang": 1.853, "bond_order": 0.43, "charge": -0.67, "hydrogen_bonds_accepted": 0, "angle_from_the_leaving_atom": 88}], "other_changing_bonds": [{"atoms": "O5–H17", "length_ang": 1.195, "bond_order": 0.42}, {"atoms": "O10–H17", "length_ang": 1.223, "bond_order": 0.4}]}, {"point": "intermediate 3", "what": "an adduct", "molecules": "Si₂H₈O₆F₃⁺ + H₂O", "free_energy_at_25_C_kJ_per_mol": {"ωB97M-V": 54.9, "PBE0-D3(BJ)": 64.6, "r²SCAN-D4": 54.5, "LC-ωPBE-D3(BJ)": 55.8, "ωB97M-V in C-PCM": 58.7}, "energy_without_thermal_terms_by_ωB97M-V_kJ_per_mol": -13.7, "centre": "Si6", "centre's_charge": 1.99, "centre's_neighbours": [{"atoms": "Si6–O5", "group": "OH(Si), which leaves", "length_ang": 1.832, "bond_order": 0.44, "charge": -0.88, "hydrogen_bonds_accepted": 0}, {"atoms": "Si6–F7", "group": "F", "length_ang": 1.663, "bond_order": 0.53, "charge": -0.61, "hydrogen_bonds_accepted": 0, "angle_from_the_leaving_atom": 87}, {"atoms": "Si6–F8", "group": "F", "length_ang": 1.65, "bond_order": 0.57, "charge": -0.62, "hydrogen_bonds_accepted": 0, "angle_from_the_leaving_atom": 177}, {"atoms": "Si6–F9", "group": "F", "length_ang": 1.649, "bond_order": 0.55, "charge": -0.62, "hydrogen_bonds_accepted": 0, "angle_from_the_leaving_atom": 88}, {"atoms": "Si6–O11", "group": "OH₂", "length_ang": 1.863, "bond_order": 0.41, "charge": -0.66, "hydrogen_bonds_accepted": 0, "angle_from_the_leaving_atom": 89}, {"atoms": "Si6–O12", "group": "OH₂", "length_ang": 1.849, "bond_order": 0.44, "charge": -0.67, "hydrogen_bonds_accepted": 0, "angle_from_the_leaving_atom": 87}]}, {"point": "saddle 4", "what": "Between the two ends of its descents, H20 moves from O11 to O10.", "unstable_mode_per_cm": "346i", "that_mode_mostly_changes": ["O11–H20", "O10–H20"], "free_energy_at_25_C_kJ_per_mol": {"ωB97M-V": 58.6, "PBE0-D3(BJ)": 66.6, "r²SCAN-D4": 57.3, "LC-ωPBE-D3(BJ)": 59.6, "ωB97M-V in C-PCM": 63.7}, "energy_without_thermal_terms_by_ωB97M-V_kJ_per_mol": -7.3, "note": "By ωB97M-V, with the thermal terms, it lies under a neighbouring minimum, and so is no barrier from that side.", "centre": "Si6", "centre's_charge": 2.0, "centre's_neighbours": [{"atoms": "Si6–O5", "group": "OH(Si), which leaves", "length_ang": 1.973, "bond_order": 0.33, "charge": -0.82, "hydrogen_bonds_accepted": 0}, {"atoms": "Si6–F7", "group": "F", "length_ang": 1.646, "bond_order": 0.57, "charge": -0.61, "hydrogen_bonds_accepted": 0, "angle_from_the_leaving_atom": 175}, {"atoms": "Si6–F8", "group": "F", "length_ang": 1.649, "bond_order": 0.56, "charge": -0.62, "hydrogen_bonds_accepted": 0, "angle_from_the_leaving_atom": 85}, {"atoms": "Si6–F9", "group": "F", "length_ang": 1.651, "bond_order": 0.54, "charge": -0.61, "hydrogen_bonds_accepted": 0, "angle_from_the_leaving_atom": 83}, {"atoms": "Si6–O11", "group": "OH₂", "length_ang": 1.745, "bond_order": 0.55, "charge": -0.76, "hydrogen_bonds_accepted": 0, "angle_from_the_leaving_atom": 89}, {"atoms": "Si6–O12", "group": "OH₂", "length_ang": 1.895, "bond_order": 0.4, "charge": -0.66, "hydrogen_bonds_accepted": 0, "angle_from_the_leaving_atom": 84}], "other_changing_bonds": [{"atoms": "O10–H20", "length_ang": 1.206, "bond_order": 0.41}, {"atoms": "O11–H20", "length_ang": 1.204, "bond_order": 0.41}]}, {"point": "intermediate 4", "what": "an adduct", "molecules": "Si₂H₇O₆F₃ + H₃O⁺", "free_energy_at_25_C_kJ_per_mol": {"ωB97M-V": 61.4, "PBE0-D3(BJ)": 69.6, "r²SCAN-D4": 59.8, "LC-ωPBE-D3(BJ)": 64.0, "ωB97M-V in C-PCM": 64.0}, "energy_without_thermal_terms_by_ωB97M-V_kJ_per_mol": -6.6, "centre": "Si6", "centre's_charge": 2.0, "centre's_neighbours": [{"atoms": "Si6–O5", "group": "OH(Si), which leaves", "length_ang": 2.087, "bond_order": 0.27, "charge": -0.83, "hydrogen_bonds_accepted": 0}, {"atoms": "Si6–F7", "group": "F", "length_ang": 1.638, "bond_order": 0.58, "charge": -0.61, "hydrogen_bonds_accepted": 0, "angle_from_the_leaving_atom": 174}, {"atoms": "Si6–F8", "group": "F", "length_ang": 1.65, "bond_order": 0.56, "charge": -0.62, "hydrogen_bonds_accepted": 0, "angle_from_the_leaving_atom": 83}, {"atoms": "Si6–F9", "group": "F", "length_ang": 1.646, "bond_order": 0.54, "charge": -0.61, "hydrogen_bonds_accepted": 0, "angle_from_the_leaving_atom": 84}, {"atoms": "Si6–O11", "group": "OH", "length_ang": 1.731, "bond_order": 0.57, "charge": -0.8, "hydrogen_bonds_accepted": 1, "angle_from_the_leaving_atom": 87}, {"atoms": "Si6–O12", "group": "OH₂", "length_ang": 1.884, "bond_order": 0.41, "charge": -0.66, "hydrogen_bonds_accepted": 0, "angle_from_the_leaving_atom": 83}], "imaginary_modes_counted_as_real_per_cm": ["41i"]}, {"point": "saddle 5", "what": "Between the two ends of its descents, Si6–O5 breaks.", "unstable_mode_per_cm": "44i", "that_mode_mostly_changes": ["O5–Si6"], "free_energy_at_25_C_kJ_per_mol": {"ωB97M-V": 70.5, "PBE0-D3(BJ)": 78.8, "r²SCAN-D4": 69.1, "LC-ωPBE-D3(BJ)": 74.9, "ωB97M-V in C-PCM": 73.4}, "energy_without_thermal_terms_by_ωB97M-V_kJ_per_mol": -2.9, "centre": "Si6", "centre's_charge": 2.01, "centre's_neighbours": [{"atoms": "Si6–O5", "group": "OH(Si), which leaves", "length_ang": 2.383, "bond_order": 0.16, "charge": -0.86, "hydrogen_bonds_accepted": 0}, {"atoms": "Si6–F7", "group": "F", "length_ang": 1.624, "bond_order": 0.6, "charge": -0.6, "hydrogen_bonds_accepted": 0, "angle_from_the_leaving_atom": 174}, {"atoms": "Si6–F8", "group": "F", "length_ang": 1.645, "bond_order": 0.57, "charge": -0.61, "hydrogen_bonds_accepted": 0, "angle_from_the_leaving_atom": 81}, {"atoms": "Si6–F9", "group": "F", "length_ang": 1.642, "bond_order": 0.56, "charge": -0.61, "hydrogen_bonds_accepted": 0, "angle_from_the_leaving_atom": 82}, {"atoms": "Si6–O11", "group": "OH", "length_ang": 1.706, "bond_order": 0.62, "charge": -0.82, "hydrogen_bonds_accepted": 1, "angle_from_the_leaving_atom": 83}, {"atoms": "Si6–O12", "group": "OH₂", "length_ang": 1.862, "bond_order": 0.43, "charge": -0.66, "hydrogen_bonds_accepted": 0, "angle_from_the_leaving_atom": 79}]}, {"point": "the products' complex", "molecules": "SiH₄O₄ + SiHOF₃ + H₃O⁺ + H₂O", "energy_without_thermal_terms_by_ωB97M-V_kJ_per_mol": -10.6, "centre": "Si6", "centre's_charge": 2.13, "centre's_neighbours": [{"atoms": "Si6–O5", "group": "OH(Si), which leaves", "length_ang": 3.064, "bond_order": 0.04, "charge": -0.89, "hydrogen_bonds_accepted": 0}, {"atoms": "Si6–F7", "group": "F", "length_ang": 1.589, "bond_order": 0.66, "charge": -0.57, "hydrogen_bonds_accepted": 0}, {"atoms": "Si6–F8", "group": "F", "length_ang": 1.584, "bond_order": 0.66, "charge": -0.57, "hydrogen_bonds_accepted": 0}, {"atoms": "Si6–F9", "group": "F", "length_ang": 1.586, "bond_order": 0.66, "charge": -0.57, "hydrogen_bonds_accepted": 0}, {"atoms": "Si6–O12", "group": "OH", "length_ang": 1.595, "bond_order": 0.81, "charge": -0.9, "hydrogen_bonds_accepted": 1}]}], "barrier": {"range_over_the_methods_kJ_per_mol": 9.7, "that_range_as_percent_of_ωB97M-V's_barrier": 14, "by_ωB97M-V_it_runs": "from the separate reactants to saddle 5", "its_parts_by_ωB97M-V_kJ_per_mol": {"energy_in_a_vacuum": -9.9, "the_continuum": 7.0, "zero_point_energy": 12.9, "thermal_enthalpy": -6.5, "minus_T_times_entropy": 66.9}, "the_same_rise_by_the_structures'_B3LYP-D4_kJ_per_mol": 78.0}, "rates": [{"celsius": 25, "barrier_by_ωB97M-V_kJ_per_mol": 70.5, "log10_of_the_rate_per_second_with_1_mol_per_L_of_etchant": {"ωB97M-V": 0.4, "PBE0-D3(BJ)": -1.0, "r²SCAN-D4": 0.7, "LC-ωPBE-D3(BJ)": -0.3, "ωB97M-V in C-PCM": -0.6}, "log10_of_the_dilute_rate_constant_from_the_separate_reactants_by_ωB97M-V_L_per_mol_s": 0.4}, {"celsius": 80, "barrier_by_ωB97M-V_kJ_per_mol": 82.2, "log10_of_the_rate_per_second_with_1_mol_per_L_of_etchant": {"ωB97M-V": 0.7, "PBE0-D3(BJ)": -0.5, "r²SCAN-D4": 0.9, "LC-ωPBE-D3(BJ)": 0.1, "ωB97M-V in C-PCM": 0.0}}, {"celsius": 160, "barrier_by_ωB97M-V_kJ_per_mol": 99.0, "log10_of_the_rate_per_second_with_1_mol_per_L_of_etchant": {"ωB97M-V": 1.0, "PBE0-D3(BJ)": 0.0, "r²SCAN-D4": 1.2, "LC-ωPBE-D3(BJ)": 0.5, "ωB97M-V in C-PCM": 0.5}}], "another_path": {"mechanism": "associative: the centre takes a new group, and the bond breaks afterwards", "points": ["the reactants' complex", {"point": "saddle 6", "what": "Between the two ends of its descents, Si6–O12 forms, H17 moves from O12 to O10 and H21 moves from O12 to O11.", "unstable_mode_per_cm": "483i", "that_mode_mostly_changes": ["O12–H21", "O11–H21"], "free_energy_at_25_C_kJ_per_mol": {"ωB97M-V": 62.8, "PBE0-D3(BJ)": 57.9, "r²SCAN-D4": 53.2, "LC-ωPBE-D3(BJ)": 60.1, "ωB97M-V in C-PCM": 74.2}, "energy_without_thermal_terms_by_ωB97M-V_kJ_per_mol": -3.3, "centre": "Si6", "centre's_charge": 2.05, "centre's_neighbours": [{"atoms": "Si6–O5", "group": "O(Si), which leaves", "length_ang": 1.63, "bond_order": 0.68, "charge": -1.02, "hydrogen_bonds_accepted": 0}, {"atoms": "Si6–F7", "group": "F", "length_ang": 1.66, "bond_order": 0.56, "charge": -0.62, "hydrogen_bonds_accepted": 0, "angle_from_the_leaving_atom": 94}, {"atoms": "Si6–F8", "group": "F", "length_ang": 1.622, "bond_order": 0.61, "charge": -0.59, "hydrogen_bonds_accepted": 0, "angle_from_the_leaving_atom": 120}, {"atoms": "Si6–F9", "group": "F", "length_ang": 1.622, "bond_order": 0.61, "charge": -0.59, "hydrogen_bonds_accepted": 0, "angle_from_the_leaving_atom": 121}, {"atoms": "Si6–O12", "group": "OH", "length_ang": 1.888, "bond_order": 0.42, "charge": -0.74, "hydrogen_bonds_accepted": 2, "angle_from_the_leaving_atom": 88}], "other_changing_bonds": [{"atoms": "O10–H17", "length_ang": 1.032, "bond_order": 0.64}, {"atoms": "O11–H21", "length_ang": 1.168, "bond_order": 0.46}, {"atoms": "O12–H17", "length_ang": 1.556, "bond_order": 0.18}, {"atoms": "O12–H21", "length_ang": 1.262, "bond_order": 0.37}]}, {"point": "intermediate 5", "what": "an adduct", "molecules": "Si₂H₄O₅F₃⁻ + 2 H₃O⁺", "free_energy_at_25_C_kJ_per_mol": {"ωB97M-V": 61.3, "PBE0-D3(BJ)": 60.2, "r²SCAN-D4": 56.4, "LC-ωPBE-D3(BJ)": 60.7, "ωB97M-V in C-PCM": 75.3}, "energy_without_thermal_terms_by_ωB97M-V_kJ_per_mol": -13.9, "centre": "Si6", "centre's_charge": 2.03, "centre's_neighbours": [{"atoms": "Si6–O5", "group": "O(Si), which leaves", "length_ang": 1.65, "bond_order": 0.66, "charge": -1.02, "hydrogen_bonds_accepted": 0}, {"atoms": "Si6–F7", "group": "F", "length_ang": 1.674, "bond_order": 0.53, "charge": -0.64, "hydrogen_bonds_accepted": 0, "angle_from_the_leaving_atom": 94}, {"atoms": "Si6–F8", "group": "F", "length_ang": 1.626, "bond_order": 0.62, "charge": -0.59, "hydrogen_bonds_accepted": 0, "angle_from_the_leaving_atom": 118}, {"atoms": "Si6–F9", "group": "F", "length_ang": 1.755, "bond_order": 0.45, "charge": -0.59, "hydrogen_bonds_accepted": 1, "angle_from_the_leaving_atom": 91}, {"atoms": "Si6–O11", "group": "OH", "length_ang": 1.687, "bond_order": 0.65, "charge": -0.84, "hydrogen_bonds_accepted": 1, "angle_from_the_leaving_atom": 117}]}, {"point": "saddle 7", "what": "Between the two ends of its descents, H20 moves from O12 to O5.", "unstable_mode_per_cm": "456i", "that_mode_mostly_changes": ["O5–H20", "O12–H20"], "free_energy_at_25_C_kJ_per_mol": {"ωB97M-V": 64.4, "PBE0-D3(BJ)": 62.9, "r²SCAN-D4": 56.7, "LC-ωPBE-D3(BJ)": 62.4, "ωB97M-V in C-PCM": 75.5}, "energy_without_thermal_terms_by_ωB97M-V_kJ_per_mol": 2.4, "centre": "Si6", "centre's_charge": 2.04, "centre's_neighbours": [{"atoms": "Si6–O5", "group": "O(Si), which leaves", "length_ang": 1.831, "bond_order": 0.45, "charge": -0.92, "hydrogen_bonds_accepted": 1}, {"atoms": "Si6–F7", "group": "F", "length_ang": 1.629, "bond_order": 0.59, "charge": -0.58, "hydrogen_bonds_accepted": 0, "angle_from_the_leaving_atom": 88}, {"atoms": "Si6–F8", "group": "F", "length_ang": 1.62, "bond_order": 0.62, "charge": -0.59, "hydrogen_bonds_accepted": 0, "angle_from_the_leaving_atom": 88}, {"atoms": "Si6–F9", "group": "F", "length_ang": 1.665, "bond_order": 0.56, "charge": -0.62, "hydrogen_bonds_accepted": 0, "angle_from_the_leaving_atom": 179}, {"atoms": "Si6–O11", "group": "OH", "length_ang": 1.671, "bond_order": 0.68, "charge": -0.85, "hydrogen_bonds_accepted": 1, "angle_from_the_leaving_atom": 88}], "other_changing_bonds": [{"atoms": "O5–H20", "length_ang": 1.213, "bond_order": 0.4}, {"atoms": "O12–H20", "length_ang": 1.203, "bond_order": 0.42}]}, {"point": "intermediate 6", "what": "an adduct", "molecules": "Si₂H₅O₅F₃ + H₃O⁺ + H₂O", "free_energy_at_25_C_kJ_per_mol": {"ωB97M-V": 64.1, "PBE0-D3(BJ)": 64.7, "r²SCAN-D4": 59.7, "LC-ωPBE-D3(BJ)": 64.1, "ωB97M-V in C-PCM": 72.2}, "energy_without_thermal_terms_by_ωB97M-V_kJ_per_mol": -1.4, "centre": "Si6", "centre's_charge": 2.05, "centre's_neighbours": [{"atoms": "Si6–O5", "group": "OH(Si), which leaves", "length_ang": 1.882, "bond_order": 0.4, "charge": -0.87, "hydrogen_bonds_accepted": 0}, {"atoms": "Si6–F7", "group": "F", "length_ang": 1.622, "bond_order": 0.6, "charge": -0.58, "hydrogen_bonds_accepted": 0, "angle_from_the_leaving_atom": 86}, {"atoms": "Si6–F8", "group": "F", "length_ang": 1.654, "bond_order": 0.57, "charge": -0.62, "hydrogen_bonds_accepted": 0, "angle_from_the_leaving_atom": 179}, {"atoms": "Si6–F9", "group": "F", "length_ang": 1.614, "bond_order": 0.62, "charge": -0.58, "hydrogen_bonds_accepted": 0, "angle_from_the_leaving_atom": 87}, {"atoms": "Si6–O12", "group": "OH", "length_ang": 1.664, "bond_order": 0.69, "charge": -0.85, "hydrogen_bonds_accepted": 1, "angle_from_the_leaving_atom": 87}], "imaginary_modes_counted_as_real_per_cm": ["67i"]}, {"point": "saddle 8", "what": "Between the two ends of its descents, Si6–O5 breaks.", "unstable_mode_per_cm": "118i", "that_mode_mostly_changes": ["O5–Si6"], "free_energy_at_25_C_kJ_per_mol": {"ωB97M-V": 73.9, "PBE0-D3(BJ)": 78.3, "r²SCAN-D4": 74.2, "LC-ωPBE-D3(BJ)": 80.8, "ωB97M-V in C-PCM": 83.3}, "energy_without_thermal_terms_by_ωB97M-V_kJ_per_mol": 0.8, "centre": "Si6", "centre's_charge": 2.08, "centre's_neighbours": [{"atoms": "Si6–O5", "group": "OH(Si), which leaves", "length_ang": 2.201, "bond_order": 0.24, "charge": -0.86, "hydrogen_bonds_accepted": 0}, {"atoms": "Si6–F7", "group": "F", "length_ang": 1.597, "bond_order": 0.64, "charge": -0.57, "hydrogen_bonds_accepted": 0, "angle_from_the_leaving_atom": 81}, {"atoms": "Si6–F8", "group": "F", "length_ang": 1.623, "bond_order": 0.61, "charge": -0.6, "hydrogen_bonds_accepted": 0, "angle_from_the_leaving_atom": 177}, {"atoms": "Si6–F9", "group": "F", "length_ang": 1.595, "bond_order": 0.65, "charge": -0.57, "hydrogen_bonds_accepted": 0, "angle_from_the_leaving_atom": 80}, {"atoms": "Si6–O12", "group": "OH", "length_ang": 1.636, "bond_order": 0.74, "charge": -0.86, "hydrogen_bonds_accepted": 1, "angle_from_the_leaving_atom": 83}]}, "the products' complex"], "barrier_at_25_C_kJ_per_mol": {"ωB97M-V": 73.9, "PBE0-D3(BJ)": 78.3, "r²SCAN-D4": 74.2, "LC-ωPBE-D3(BJ)": 80.8, "ωB97M-V in C-PCM": 83.3}}, "net_reaction": {"about": "That bond's reaction with the neutral reagent, between separate molecules in the continuum with no explicit water, each at 1 mol/L but for water, which is pure. Against eight measured equilibria, ωB97M-V's net reactions are 28 kJ/mol (109%) too favourable for the four in which HF replaces a borate's OH, and 6 (47%) off on average for the rest.", "smiles": "O + O[Si](O)(O)O[Si](F)(F)F >> O[Si](F)(F)F + O[Si](O)(O)O", "free_energy_at_25_C_kJ_per_mol": {"ωB97M-V": -0.7, "PBE0-D3(BJ)": -0.2, "r²SCAN-D4": -0.9, "LC-ωPBE-D3(BJ)": 1.0, "CCSD(T)": 1.4, "ωB97M-V in C-PCM": 0.6}, "energy_without_thermal_terms_by_ωB97M-V_kJ_per_mol": 16.5}, "other_saddles_or_held_points": {"about": "These are the structures' own B3LYP-D4 energies, with no thermal terms, above the reactants' complex. None is on the paths above.", "list": [{"between": ["the products' complex", "intermediate 3"], "is_a_saddle": true, "energy_kJ_per_mol": 70.8, "changing_bonds_ang": ["O–Si 2.98", "O–H 1.11", "O–H 1.32"]}]}, "starts_in_the_search": 10670, "series": ["Si–OSi(OH)₃, with OH or F on the centre, in which what changes is the number of F groups on the centre", "SiF–OSi(OH)₃, with F or OSi(OH)₃ on the centre, in which what changes is the number of OSi(OH)₃ groups on the centre", "SiF₃ bound to another Si through O, in which what changes is the group that leaves", "SiF₃ bound to a glass's dopant through O, in which what changes is the group that leaves", "MF₃–OM(OH)₃, in which what changes is the element M", "MF₃–OSi(OH)₃, in which what changes is the element M", "SiF₃–OSi(OH)₃ with each etchant"], "structures_ang": {"the separate cluster": ["O -0.281 1.280 1.276", "Si -0.908 -0.029 0.536", "O -2.305 0.234 -0.246", "O -1.263 -1.268 1.523", "O 0.275 -0.456 -0.522", "Si 1.671 -0.263 -1.237", "F 1.926 1.240 -1.670", "F 1.758 -1.148 -2.545", "F 2.882 -0.685 -0.307", "H -0.795 1.749 1.951", "H -2.367 0.950 -0.896", "H -0.592 -1.604 2.136"], "the reactants' complex": ["O -0.444 -0.075 2.168", "Si 0.429 -1.200 1.346", "O -0.451 -2.220 0.457", "O 1.312 -2.025 2.426", "O 1.358 -0.259 0.383", "Si 2.243 0.364 -0.760", "F 2.246 1.946 -0.715", "F 1.787 -0.087 -2.207", "F 3.756 -0.086 -0.614", "O -1.027 2.183 0.954", "O -1.669 -1.063 -1.654", "O -0.774 1.470 -1.367", "H -1.076 -0.352 2.850", "H -0.934 -1.863 -0.334", "H 1.726 -2.866 2.178", "H -0.929 1.888 -0.115", "H -0.812 1.366 1.502", "H -1.215 2.060 -1.998", "H -2.636 -1.158 -1.653", "H -1.379 -1.440 -2.502", "H -0.349 2.853 1.158", "H -1.161 0.564 -1.503"], "saddle 1": ["O 0.318 1.469 -1.587", "Si -1.042 1.559 -0.652", "O -2.183 2.464 -1.363", "O -0.791 2.248 0.796", "O -1.458 -0.005 -0.492", "Si -1.675 -1.321 0.406", "F -2.567 -1.227 1.731", "F -2.761 -2.108 -0.512", "F -0.545 -2.453 0.382", "O 2.315 -0.908 0.972", "O 1.917 -0.539 -1.518", "O -0.235 -0.363 1.776", "H 0.743 2.282 -1.908", "H -2.377 2.353 -2.307", "H -0.472 1.627 1.479", "H 2.102 -0.720 -0.516", "H 2.602 -1.812 1.190", "H 3.009 -0.322 1.319", "H 1.279 0.258 -1.584", "H 1.468 -1.319 -1.892", "H -0.362 -0.603 2.709", "H 0.715 -0.560 1.569"], "intermediate 1": ["O 1.989 0.857 1.963", "Si 1.847 0.399 0.408", "O 3.091 1.034 -0.418", "O 1.929 -1.237 0.208", "O 0.383 0.745 -0.205", "Si -0.593 2.010 -0.543", "F -1.670 2.497 0.560", "F 0.509 3.180 -0.127", "F -0.784 2.612 -2.030", "O -2.115 -1.437 0.450", "O -0.056 -2.755 -0.333", "O -1.858 0.699 -1.099", "H 1.287 0.651 2.598", "H 3.325 1.968 -0.299", "H 2.728 -1.722 0.470", "H -2.060 -1.222 1.398", "H -2.957 -1.910 0.335", "H -0.900 -2.258 -0.019", "H 0.757 -2.158 -0.137", "H -0.117 -2.873 -1.300", "H -1.998 -0.092 -0.498", "H -2.734 1.011 -1.385"], "saddle 2": ["O -0.114 -1.805 -2.493", "Si -0.747 -0.582 -1.621", "O -1.453 0.449 -2.664", "O -1.943 -1.096 -0.602", "O 0.377 0.084 -0.678", "Si 0.820 1.472 0.102", "F 1.058 2.573 -1.064", "F 1.461 2.210 1.409", "F -0.711 1.885 0.548", "O -1.803 -0.987 1.950", "O 2.575 0.753 -0.047", "O 0.617 -0.262 2.091", "H 0.467 -2.452 -2.063", "H -0.982 0.723 -3.466", "H -2.707 -1.576 -0.960", "H -1.935 -1.032 0.934", "H -0.817 -0.687 2.094", "H -2.389 -0.292 2.302", "H 2.782 0.215 -0.832", "H 3.346 1.307 0.170", "H 1.197 -1.030 1.955", "H 0.899 0.128 2.935"], "intermediate 2": ["O -0.038 1.739 1.402", "Si 1.158 0.933 0.614", "O 1.849 -0.236 1.561", "O 2.383 1.898 0.163", "O 0.402 0.171 -0.569", "Si -1.025 -0.540 -1.134", "F -0.247 -1.595 -2.146", "F -1.150 -1.670 0.131", "F -2.527 -0.938 -1.724", "O 0.802 -2.549 1.563", "O -1.022 0.808 -2.487", "O -1.996 0.719 -0.076", "H 0.111 2.312 2.168", "H 2.478 -0.010 2.265", "H 2.207 2.739 -0.284", "H 1.360 -3.205 1.102", "H 1.317 -1.652 1.613", "H 0.000 -2.361 0.987", "H -0.153 1.156 -2.753", "H -1.538 0.638 -3.295", "H -1.502 1.190 0.645", "H -2.870 0.451 0.255"], "saddle 3": ["O -0.302 2.202 0.990", "Si -0.693 1.516 -0.448", "O -2.283 1.345 -0.700", "O -0.177 2.336 -1.746", "O 0.142 0.078 -0.344", "Si 0.077 -1.170 0.961", "F -1.481 -0.666 1.282", "F 0.041 -2.259 2.208", "F 1.568 -1.682 0.471", "O 1.613 -0.487 -2.178", "O -0.656 -2.392 -0.251", "O 0.794 0.094 2.110", "H -0.790 2.955 1.358", "H -2.786 0.787 -0.086", "H 0.736 2.659 -1.792", "H 1.349 -0.024 -2.993", "H 0.877 -0.185 -1.249", "H 2.525 -0.204 -1.987", "H -1.595 -2.633 -0.155", "H -0.154 -3.201 -0.459", "H 0.721 -0.096 3.063", "H 0.474 1.027 1.947"], "intermediate 3": ["O -0.253 2.229 1.047", "Si -0.690 1.606 -0.403", "O -2.282 1.439 -0.625", "O -0.191 2.445 -1.690", "O 0.140 0.148 -0.354", "Si 0.101 -1.153 0.936", "F -1.435 -0.626 1.297", "F 0.091 -2.268 2.152", "F 1.570 -1.651 0.377", "O 1.664 -0.244 -2.237", "O -0.672 -2.323 -0.292", "O 0.863 0.084 2.079", "H -0.706 2.986 1.452", "H -2.785 0.889 -0.004", "H 0.720 2.772 -1.749", "H 2.298 -0.951 -2.027", "H 0.820 -0.051 -1.190", "H 1.180 -0.552 -3.022", "H -1.618 -2.537 -0.202", "H -0.193 -3.140 -0.522", "H 0.832 -0.124 3.030", "H 0.548 1.023 1.948"], "saddle 4": ["O -1.553 -1.711 0.093", "Si -1.664 -0.272 -0.666", "O -3.159 0.308 -0.478", "O -1.269 -0.287 -2.232", "O -0.602 0.716 0.200", "Si 1.364 0.867 0.142", "F 2.989 1.058 -0.038", "F 1.119 2.300 0.921", "F 1.254 -0.503 -0.772", "O 0.305 -2.136 1.991", "O 1.462 -0.055 1.620", "O 1.061 1.821 -1.468", "H -2.046 -2.481 -0.235", "H -3.471 1.074 -0.985", "H -0.381 -0.563 -2.508", "H -1.004 1.348 0.825", "H -0.424 -2.129 1.315", "H 0.880 -2.891 1.778", "H 1.550 0.444 2.447", "H 0.909 -1.107 1.817", "H 1.398 1.430 -2.294", "H 1.285 2.769 -1.474"], "intermediate 4": ["O -1.381 -1.739 -0.072", "Si -1.566 -0.226 -0.649", "O -3.104 0.213 -0.418", "O -1.000 0.044 -2.151", "O -0.517 0.715 0.243", "Si 1.563 0.837 0.117", "F 3.173 1.023 -0.117", "F 1.316 2.341 0.747", "F 1.420 -0.623 -0.631", "O 0.336 -1.979 2.029", "O 1.609 0.059 1.662", "O 1.186 1.562 -1.581", "H -2.053 -2.424 -0.218", "H -3.470 0.996 -0.859", "H -1.252 -0.487 -2.922", "H -0.877 1.261 0.964", "H -0.334 -2.024 1.292", "H 0.915 -2.757 1.935", "H 1.621 0.632 2.445", "H 0.952 -1.036 1.879", "H 0.999 2.517 -1.618", "H 0.466 1.094 -2.076"], "saddle 5": ["O -1.349 -1.740 -0.043", "Si -1.588 -0.231 -0.636", "O -3.173 0.074 -0.509", "O -0.975 0.041 -2.127", "O -0.613 0.758 0.245", "Si 1.758 0.822 0.026", "F 3.348 0.958 -0.276", "F 1.508 2.340 0.607", "F 1.493 -0.646 -0.662", "O 0.414 -1.981 1.927", "O 1.725 0.102 1.572", "O 1.229 1.482 -1.633", "H -1.989 -2.454 -0.195", "H -3.570 0.838 -0.956", "H -1.228 -0.477 -2.907", "H -0.874 1.021 1.142", "H -0.026 -1.966 2.798", "H -0.303 -1.977 1.220", "H 1.720 0.703 2.333", "H 0.990 -1.084 1.816", "H 1.027 2.434 -1.684", "H 0.476 0.985 -2.059"], "the products' complex": ["O -1.402 -2.676 1.877", "Si -0.730 -1.460 1.040", "O -1.466 -1.182 -0.402", "O 0.856 -1.861 0.870", "O -0.814 0.027 1.681", "Si -1.112 2.472 -0.142", "F -1.220 3.826 -0.966", "F -2.401 2.403 0.777", "F 0.154 2.666 0.792", "O 1.604 0.770 -2.175", "O 2.643 -0.276 -0.195", "O -0.981 1.278 -1.191", "H -2.362 -2.713 2.012", "H -1.601 -1.893 -1.048", "H 1.128 -2.792 0.818", "H 1.613 0.173 -2.941", "H 0.657 0.943 -1.975", "H -0.362 0.245 2.509", "H 2.870 0.424 0.444", "H 1.970 -0.889 0.247", "H 2.185 0.179 -1.063", "H -1.228 0.334 -0.968"], "saddle 6": ["O 1.784 -1.154 -0.474", "Si 1.113 0.085 -1.340", "O 2.182 0.764 -2.348", "O -0.171 -0.412 -2.229", "O 0.504 1.053 -0.219", "Si -0.307 1.788 0.988", "F 0.424 3.260 0.758", "F -1.781 2.412 0.722", "F 0.220 1.699 2.519", "O 0.523 -1.764 1.704", "O -2.309 -0.772 -0.622", "O -1.168 0.140 1.318", "H 2.308 -1.841 -0.918", "H 3.065 1.017 -2.035", "H -0.053 -0.924 -3.044", "H 1.118 -1.621 0.887", "H -0.192 -1.022 1.659", "H 1.062 -1.628 2.507", "H -1.643 -0.695 -1.360", "H -3.076 -0.226 -0.872", "H -1.809 -0.327 0.335", "H -1.791 0.169 2.065"], "intermediate 5": ["O -2.027 0.792 0.740", "Si -0.443 0.966 1.165", "O -0.431 1.480 2.702", "O 0.346 2.020 0.170", "O 0.189 -0.483 0.921", "Si 1.114 -1.528 0.041", "F 2.556 -0.801 0.483", "F 1.574 -2.919 0.745", "F -0.321 -2.379 -0.501", "O -2.683 -1.451 -0.318", "O 1.435 -1.121 -1.564", "O 1.798 1.363 -1.893", "H -2.677 1.504 0.856", "H 0.397 1.774 3.114", "H 0.194 2.976 0.260", "H -3.231 -1.990 0.285", "H -2.522 -0.536 0.119", "H -1.776 -1.895 -0.404", "H 1.728 0.325 -1.830", "H 0.793 -1.444 -2.217", "H 1.258 1.726 -1.112", "H 2.730 1.621 -1.762"], "saddle 7": ["O 1.715 -0.570 -1.195", "Si 1.683 0.177 0.272", "O 2.582 -0.547 1.408", "O 2.226 1.689 0.063", "O 0.067 0.208 0.628", "Si -1.104 -1.102 1.145", "F 0.178 -2.088 1.330", "F -1.547 -0.144 2.374", "F -2.151 -2.302 1.630", "O -0.526 -0.575 -2.494", "O -1.837 -0.938 -0.348", "O -1.018 2.323 0.195", "H 2.554 -0.774 -1.638", "H 2.309 -1.413 1.749", "H 2.466 2.240 0.824", "H -0.711 0.292 -2.903", "H -1.137 -0.686 -1.665", "H 0.422 -0.556 -2.125", "H -2.618 -1.499 -0.488", "H -0.489 1.266 0.423", "H -1.893 2.189 -0.212", "H -1.170 2.810 1.026"], "intermediate 6": ["O 0.345 1.755 1.229", "Si 0.932 0.237 1.448", "O 0.616 -0.413 2.893", "O 2.530 0.269 1.213", "O 0.208 -0.599 0.196", "Si -1.560 -1.188 -0.073", "F -1.830 -0.725 1.458", "F -3.112 -1.723 -0.270", "F -0.930 -2.648 -0.350", "O -0.699 2.309 -1.089", "O 1.651 -1.020 -1.770", "O -1.642 -0.069 -1.301", "H 0.544 2.468 1.858", "H -0.300 -0.601 3.152", "H 3.092 -0.472 1.489", "H 0.833 -0.795 -0.658", "H -0.238 2.238 -0.185", "H -0.022 2.512 -1.763", "H 1.972 -1.938 -1.791", "H 1.161 -0.897 -2.600", "H -1.079 1.372 -1.276", "H -2.472 -0.073 -1.808"], "saddle 8": ["O 0.514 1.763 1.124", "Si 0.850 0.223 1.594", "O 0.111 -0.249 2.952", "O 2.455 0.126 1.785", "O 0.311 -0.679 0.305", "Si -1.624 -1.599 -0.197", "F -1.607 -1.902 1.371", "F -3.018 -2.354 -0.543", "F -0.657 -2.495 -1.094", "O -0.351 1.878 -1.361", "O 1.409 0.085 -2.050", "O -1.987 -0.086 -0.704", "H 0.773 2.526 1.664", "H -0.824 -0.507 2.952", "H 2.857 -0.671 2.165", "H 0.809 -0.533 -0.547", "H -0.002 2.049 -0.430", "H 0.375 1.327 -1.807", "H 2.353 0.312 -2.090", "H 1.233 -0.460 -2.835", "H -1.089 1.209 -1.209", "H -2.890 0.037 -1.046"]}, "run_times": ["search by a learned potential (OrbMol-v2) plus a model of solvation, 3 runs (10 to 22 atoms): 83 to 1,057 s each on 16 vCPUs (AMD EPYC, Intel Xeon).", "convergence of saddles, with the descents to their ends, by B3LYP-D4 in C-PCM water, in PySCF, 9 runs (22 atoms): 360 to 580 s each on 8 vCPUs (AMD EPYC, Intel Xeon).", "relaxation of the lowest candidates by B3LYP-D4 in C-PCM water, in PySCF, 8 runs (22 atoms): 258 to 462 s each on 8 vCPUs (AMD EPYC).", "vibrations by B3LYP-D4 in C-PCM water, in PySCF, 17 runs (12 to 22 atoms): 113 to 730 s each on 16 vCPUs (AMD EPYC, Intel Xeon).", "def2-TZVPD single points in PySCF, in four functionals in SMD water, and in ωB97M-V also in C-PCM and a vacuum, 22 runs (3 to 22 atoms): 18 to 1,016 s each on 4 vCPUs (AMD EPYC, Intel Xeon).", "relaxation of the lowest candidates by B3LYP-D4 in C-PCM water, in PySCF, 5 runs (3 to 12 atoms): 16 to 435 s each on 4 vCPUs (AMD EPYC, Intel Xeon).", "vibrations by B3LYP-D4 in C-PCM water, in PySCF, 4 runs (3 to 10 atoms): 7 to 80 s each on 4 vCPUs (AMD EPYC).", "search by a learned potential (OrbMol-v2) plus a model of solvation, 3 runs (3 to 9 atoms): 10 to 208 s each on 4 vCPUs (AMD EPYC)."]}